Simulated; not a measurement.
{"formula": "MnSO3", "space_group": "P2_1/c", "property": "infrared spectrum", "method": {"name": "r²SCAN+U (U = 1.7 eV on Mn), from the harmonic vibrations at Γ and the Born charges, with those charges from Berry phases, and with the electronic permittivity in HSE06", "program": "dft", "known_error": "In our tests of r²SCAN on 200 measured infrared and Raman lines of 41 crystals, half of the frequencies were within 1.6% and nine in ten within 7%, soft ones worst, but no intensity was compared with a measurement; none of those tests was on a magnet."}, "notes": ["In our tests HSE06's electronic permittivity was 5% below the measured one in MnO, and 7 to 25% below PBEsol+U's in four oxides.", "By symmetry, the optical modes are 30Ag + 30Bg, seen in Raman spectra alone; and 29Au + 28Bu, seen in infrared spectra alone.", "Only a few kinds of bond are examined in naming a mode's motion, so it may also stretch others.", "The lines are at their harmonic, transverse frequencies. Stability away from Γ wasn't calculated. Intensities are areas, averaged over directions and for a mole of the formula as it's written. A relative one has the largest as 100, and is null where symmetry forbids the line. Brackets give the direction of the field that is absorbed. Only the main shares of the kinetic energy are given.", "The remaining notes are on the crystal's structure and ground state.", "In our tests on oxides of divalent Mn or Ni, the gap in r²SCAN with a U was mostly too narrow, by up to 1.8 eV.", "r²SCAN+U can choose the wrong magnetic order, or give one to a crystal that really has none."], "structure": {"cell": {"a": 5.439, "b": 12.251, "c": 8.271, "beta": 100.74}, "sites": [["Mn", "4e", 0.1136, 0.2452, 0.1551], ["Mn", "4e", 0.3308, 0.5784, 0.1167], ["S", "4e", 0.0833, 0.5206, 0.7435], ["S", "4e", 0.4821, 0.6752, 0.5121], ["O", "4e", 0.0276, 0.5955, 0.2602], ["O", "4e", 0.0948, 0.079, 0.6578], ["O", "4e", 0.2683, 0.7396, -0.002], ["O", "4e", 0.2777, 0.2413, 0.9213], ["O", "4e", 0.3308, 0.5166, 0.8686], ["O", "4e", 0.4732, 0.1588, 0.1653]], "relaxed_in": "r²SCAN+U (U = 1.7 eV on Mn)", "starting_structure": "a measured one from the Crystallography Open Database"}, "values": {"infrared_active_lines": 57, "strongest_line_cm-1": 854, "its_intensity_km_per_mol": 825, "total_intensity_km_per_mol": 2783, "highest_polar_longitudinal_frequency_cm-1": 992, "lines": [{"frequency_cm-1": 55, "symmetry": "Ag", "relative_intensity": null, "raman_active": true, "kinetic_energy": "Mn 45%, O 33%, S 22%"}, {"frequency_cm-1": 65, "symmetry": "Au (∥ b)", "relative_intensity": 0, "raman_active": false, "kinetic_energy": "O 44%, Mn 38%, S 18%"}, {"frequency_cm-1": 67, "symmetry": "Ag", "relative_intensity": null, "raman_active": true, "kinetic_energy": "Mn 41%, O 36%, S 23%"}, {"frequency_cm-1": 68, "symmetry": "Bg", "relative_intensity": null, "raman_active": true, "kinetic_energy": "O 68%, Mn 21%"}, {"frequency_cm-1": 80, "symmetry": "Bu (⊥ b)", "relative_intensity": 0, "raman_active": false, "kinetic_energy": "O 39%, Mn 38%, S 23%", "motion": "shifts SO₃ groups"}, {"frequency_cm-1": 80, "symmetry": "Ag", "relative_intensity": null, "raman_active": true, "kinetic_energy": "O 47%, Mn 32%, S 21%"}, {"frequency_cm-1": 86, "symmetry": "Bg", "relative_intensity": null, "raman_active": true, "kinetic_energy": "Mn 48%, O 36%, S 16%"}, {"frequency_cm-1": 87, "symmetry": "Au (∥ b)", "relative_intensity": 0, "raman_active": false, "kinetic_energy": "O 43%, Mn 29%, S 28%", "motion": "shifts SO₃ groups"}, {"frequency_cm-1": 94, "symmetry": "Ag", "relative_intensity": null, "raman_active": true, "kinetic_energy": "Mn 45%, O 32%, S 23%"}, {"frequency_cm-1": 95, "symmetry": "Au (∥ b)", "relative_intensity": 0, "raman_active": false, "kinetic_energy": "O 69%, Mn 17%"}, {"frequency_cm-1": 101, "symmetry": "Bu (⊥ b)", "relative_intensity": 0, "raman_active": false, "kinetic_energy": "O 69%, S 19%"}, {"frequency_cm-1": 110, "symmetry": "Ag", "relative_intensity": null, "raman_active": true, "kinetic_energy": "Mn 46%, O 43%"}, {"frequency_cm-1": 112, "symmetry": "Bg", "relative_intensity": null, "raman_active": true, "kinetic_energy": "O 57%, Mn 25%, S 18%"}, {"frequency_cm-1": 115, "symmetry": "Au (∥ b)", "relative_intensity": 0, "raman_active": false, "kinetic_energy": "Mn 52%, O 40%"}, {"frequency_cm-1": 117, "symmetry": "Bg", "relative_intensity": null, "raman_active": true, "kinetic_energy": "O 47%, Mn 27%, S 26%"}, {"frequency_cm-1": 118, "symmetry": "Bu (⊥ b)", "relative_intensity": 0, "raman_active": false, "kinetic_energy": "Mn 49%, O 34%, S 17%"}, {"frequency_cm-1": 127, "symmetry": "Bg", "relative_intensity": null, "raman_active": true, "kinetic_energy": "Mn 45%, O 44%"}, {"frequency_cm-1": 128, "symmetry": "Bu (⊥ b)", "relative_intensity": 0, "raman_active": false, "kinetic_energy": "O 55%, Mn 28%, S 18%"}, {"frequency_cm-1": 134, "symmetry": "Au (∥ b)", "relative_intensity": 0, "raman_active": false, "kinetic_energy": "O 44%, Mn 40%, S 16%"}, {"frequency_cm-1": 139, "symmetry": "Ag", "relative_intensity": null, "raman_active": true, "kinetic_energy": "O 54%, S 26%, Mn 20%"}, {"frequency_cm-1": 139, "symmetry": "Au (∥ b)", "relative_intensity": 0, "raman_active": false, "kinetic_energy": "O 64%, Mn 22%"}, {"frequency_cm-1": 143, "symmetry": "Bg", "relative_intensity": null, "raman_active": true, "kinetic_energy": "Mn 44%, O 34%, S 22%"}, {"frequency_cm-1": 144, "symmetry": "Ag", "relative_intensity": null, "raman_active": true, "kinetic_energy": "O 75%, Mn 21%", "motion": "turns SO₃ groups"}, {"frequency_cm-1": 150, "symmetry": "Au (∥ b)", "relative_intensity": 2, "raman_active": false, "kinetic_energy": "O 55%, Mn 26%, S 19%"}, {"frequency_cm-1": 151, "symmetry": "Bu (⊥ b)", "relative_intensity": 3, "raman_active": false, "kinetic_energy": "Mn 47%, O 42%"}, {"frequency_cm-1": 152, "symmetry": "Bg", "relative_intensity": null, "raman_active": true, "kinetic_energy": "O 57%, Mn 33%", "motion": "turns SO₃ groups"}, {"frequency_cm-1": 155, "symmetry": "Ag", "relative_intensity": null, "raman_active": true, "kinetic_energy": "O 66%, Mn 30%", "motion": "turns SO₃ groups"}, {"frequency_cm-1": 159, "symmetry": "Bu (⊥ b)", "relative_intensity": 5, "raman_active": false, "kinetic_energy": "O 65%, Mn 27%"}, {"frequency_cm-1": 161, "symmetry": "Bg", "relative_intensity": null, "raman_active": true, "kinetic_energy": "Mn 38%, O 38%, S 24%"}, {"frequency_cm-1": 164, "symmetry": "Au (∥ b)", "relative_intensity": 0, "raman_active": false, "kinetic_energy": "Mn 56%, O 34%"}, {"frequency_cm-1": 169, "symmetry": "Ag", "relative_intensity": null, "raman_active": true, "kinetic_energy": "Mn 61%, O 27%"}, {"frequency_cm-1": 173, "symmetry": "Bu (⊥ b)", "relative_intensity": 0, "raman_active": false, "kinetic_energy": "O 65%, Mn 19%, S 15%"}, {"frequency_cm-1": 181, "symmetry": "Bg", "relative_intensity": null, "raman_active": true, "kinetic_energy": "O 57%, Mn 32%"}, {"frequency_cm-1": 183, "symmetry": "Ag", "relative_intensity": null, "raman_active": true, "kinetic_energy": "O 71%", "motion": "turns SO₃ groups"}, {"frequency_cm-1": 188, "symmetry": "Bu (⊥ b)", "relative_intensity": 2, "raman_active": false, "kinetic_energy": "O 54%, Mn 30%, S 16%"}, {"frequency_cm-1": 192, "symmetry": "Bg", "relative_intensity": null, "raman_active": true, "kinetic_energy": "O 71%, Mn 20%", "motion": "turns SO₃ groups"}, {"frequency_cm-1": 194, "symmetry": "Bu (⊥ b)", "relative_intensity": 0, "raman_active": false, "kinetic_energy": "Mn 43%, O 38%, S 19%"}, {"frequency_cm-1": 194, "symmetry": "Au (∥ b)", "relative_intensity": 2, "raman_active": false, "kinetic_energy": "O 72%, S 19%", "motion": "turns SO₃ groups"}, {"frequency_cm-1": 195, "symmetry": "Ag", "relative_intensity": null, "raman_active": true, "kinetic_energy": "O 50%, S 29%, Mn 21%", "motion": "shifts SO₃ groups"}, {"frequency_cm-1": 198, "symmetry": "Au (∥ b)", "relative_intensity": 2, "raman_active": false, "kinetic_energy": "O 45%, Mn 45%"}, {"frequency_cm-1": 204, "symmetry": "Bg", "relative_intensity": null, "raman_active": true, "kinetic_energy": "O 47%, Mn 30%, S 23%"}, {"frequency_cm-1": 204, "symmetry": "Ag", "relative_intensity": null, "raman_active": true, "kinetic_energy": "O 47%, Mn 36%, S 16%"}, {"frequency_cm-1": 210, "symmetry": "Au (∥ b)", "relative_intensity": 0, "raman_active": false, "kinetic_energy": "O 55%, Mn 23%, S 22%"}, {"frequency_cm-1": 213, "symmetry": "Bu (⊥ b)", "relative_intensity": 11, "raman_active": false, "kinetic_energy": "O 47%, Mn 35%, S 19%", "motion": "stretches Mn–O"}, {"frequency_cm-1": 217, "symmetry": "Bg", "relative_intensity": null, "raman_active": true, "kinetic_energy": "Mn 51%, O 29%, S 20%"}, {"frequency_cm-1": 226, "symmetry": "Bu (⊥ b)", "relative_intensity": 0, "raman_active": false, "kinetic_energy": "Mn 48%, O 43%"}, {"frequency_cm-1": 226, "symmetry": "Ag", "relative_intensity": null, "raman_active": true, "kinetic_energy": "O 54%, Mn 29%, S 16%", "motion": "stretches Mn–O"}, {"frequency_cm-1": 227, "symmetry": "Au (∥ b)", "relative_intensity": 0, "raman_active": false, "kinetic_energy": "Mn 45%, O 38%, S 17%", "motion": "stretches Mn–O"}, {"frequency_cm-1": 229, "symmetry": "Bg", "relative_intensity": null, "raman_active": true, "kinetic_energy": "O 57%, Mn 35%", "motion": "stretches Mn–O"}, {"frequency_cm-1": 236, "symmetry": "Au (∥ b)", "relative_intensity": 7, "raman_active": false, "kinetic_energy": "Mn 44%, O 43%", "motion": "stretches Mn–O"}, {"frequency_cm-1": 237, "symmetry": "Ag", "relative_intensity": null, "raman_active": true, "kinetic_energy": "Mn 53%, O 33%", "motion": "stretches Mn–O"}, {"frequency_cm-1": 239, "symmetry": "Bg", "relative_intensity": null, "raman_active": true, "kinetic_energy": "O 66%, Mn 18%, S 16%", "motion": "stretches Mn–O"}, {"frequency_cm-1": 241, "symmetry": "Bu (⊥ b)", "relative_intensity": 1, "raman_active": false, "kinetic_energy": "Mn 53%, O 31%, S 16%", "motion": "stretches Mn–O"}, {"frequency_cm-1": 247, "symmetry": "Bu (⊥ b)", "relative_intensity": 3, "raman_active": false, "kinetic_energy": "O 61%, Mn 21%, S 18%", "motion": "stretches Mn–O"}, {"frequency_cm-1": 247, "symmetry": "Ag", "relative_intensity": null, "raman_active": true, "kinetic_energy": "O 49%, Mn 39%", "motion": "stretches Mn–O"}, {"frequency_cm-1": 254, "symmetry": "Bg", "relative_intensity": null, "raman_active": true, "kinetic_energy": "Mn 42%, O 39%, S 19%"}, {"frequency_cm-1": 258, "symmetry": "Bu (⊥ b)", "relative_intensity": 11, "raman_active": false, "kinetic_energy": "O 69%, Mn 25%", "motion": "stretches Mn–O"}, {"frequency_cm-1": 259, "symmetry": "Au (∥ b)", "relative_intensity": 0, "raman_active": false, "kinetic_energy": "O 56%, Mn 38%", "motion": "stretches Mn–O"}, {"frequency_cm-1": 264, "symmetry": "Bg", "relative_intensity": null, "raman_active": true, "kinetic_energy": "O 43%, Mn 36%, S 22%", "motion": "stretches Mn–O"}, {"frequency_cm-1": 267, "symmetry": "Au (∥ b)", "relative_intensity": 1, "raman_active": false, "kinetic_energy": "O 50%, Mn 27%, S 23%", "motion": "stretches Mn–O"}, {"frequency_cm-1": 278, "symmetry": "Ag", "relative_intensity": null, "raman_active": true, "kinetic_energy": "O 65%, Mn 22%", "motion": "turns SO₃ groups"}, {"frequency_cm-1": 282, "symmetry": "Au (∥ b)", "relative_intensity": 0, "raman_active": false, "kinetic_energy": "O 62%, Mn 20%, S 18%", "motion": "stretches Mn–O"}, {"frequency_cm-1": 290, "symmetry": "Bu (⊥ b)", "relative_intensity": 7, "raman_active": false, "kinetic_energy": "O 53%, Mn 32%, S 15%", "motion": "stretches Mn–O"}, {"frequency_cm-1": 299, "symmetry": "Ag", "relative_intensity": null, "raman_active": true, "kinetic_energy": "O 66%, Mn 26%", "motion": "stretches Mn–O"}, {"frequency_cm-1": 304, "symmetry": "Bg", "relative_intensity": null, "raman_active": true, "kinetic_energy": "O 59%, Mn 26%", "motion": "stretches Mn–O"}, {"frequency_cm-1": 307, "symmetry": "Bg", "relative_intensity": null, "raman_active": true, "kinetic_energy": "O 69%, Mn 20%", "motion": "stretches Mn–O"}, {"frequency_cm-1": 318, "symmetry": "Au (∥ b)", "relative_intensity": 8, "raman_active": false, "kinetic_energy": "O 71%, Mn 23%", "motion": "stretches Mn–O"}, {"frequency_cm-1": 334, "symmetry": "Bu (⊥ b)", "relative_intensity": 2, "raman_active": false, "kinetic_energy": "O 89%", "motion": "turns SO₃ groups"}, {"frequency_cm-1": 334, "symmetry": "Ag", "relative_intensity": null, "raman_active": true, "kinetic_energy": "O 76%, Mn 15%", "motion": "turns SO₃ groups"}, {"frequency_cm-1": 466, "symmetry": "Bu (⊥ b)", "relative_intensity": 4, "raman_active": false, "kinetic_energy": "O 86%", "motion": "bends SO₃ groups"}, {"frequency_cm-1": 467, "symmetry": "Bg", "relative_intensity": null, "raman_active": true, "kinetic_energy": "O 89%", "motion": "bends SO₃ groups"}, {"frequency_cm-1": 468, "symmetry": "Ag", "relative_intensity": null, "raman_active": true, "kinetic_energy": "O 84%, S 15%", "motion": "bends SO₃ groups"}, {"frequency_cm-1": 473, "symmetry": "Au (∥ b)", "relative_intensity": 0, "raman_active": false, "kinetic_energy": "O 86%", "motion": "bends SO₃ groups"}, {"frequency_cm-1": 480, "symmetry": "Ag", "relative_intensity": null, "raman_active": true, "kinetic_energy": "O 86%", "motion": "bends SO₃ groups"}, {"frequency_cm-1": 487, "symmetry": "Au (∥ b)", "relative_intensity": 3, "raman_active": false, "kinetic_energy": "O 89%", "motion": "bends SO₃ groups"}, {"frequency_cm-1": 489, "symmetry": "Bg", "relative_intensity": null, "raman_active": true, "kinetic_energy": "O 85%", "motion": "bends SO₃ groups"}, {"frequency_cm-1": 491, "symmetry": "Bu (⊥ b)", "relative_intensity": 2, "raman_active": false, "kinetic_energy": "O 86%", "motion": "bends SO₃ groups"}, {"frequency_cm-1": 519, "symmetry": "Ag", "relative_intensity": null, "raman_active": true, "kinetic_energy": "O 85%", "motion": "bends SO₃ groups"}, {"frequency_cm-1": 520, "symmetry": "Bu (⊥ b)", "relative_intensity": 1, "raman_active": false, "kinetic_energy": "O 82%, S 17%", "motion": "bends SO₃ groups"}, {"frequency_cm-1": 525, "symmetry": "Au (∥ b)", "relative_intensity": 0, "raman_active": false, "kinetic_energy": "O 86%", "motion": "bends SO₃ groups"}, {"frequency_cm-1": 526, "symmetry": "Bg", "relative_intensity": null, "raman_active": true, "kinetic_energy": "O 85%", "motion": "bends SO₃ groups"}, {"frequency_cm-1": 532, "symmetry": "Ag", "relative_intensity": null, "raman_active": true, "kinetic_energy": "O 80%, S 19%", "motion": "bends SO₃ groups"}, {"frequency_cm-1": 534, "symmetry": "Bg", "relative_intensity": null, "raman_active": true, "kinetic_energy": "O 83%, S 16%", "motion": "bends SO₃ groups"}, {"frequency_cm-1": 546, "symmetry": "Au (∥ b)", "relative_intensity": 3, "raman_active": false, "kinetic_energy": "O 85%", "motion": "bends SO₃ groups"}, {"frequency_cm-1": 551, "symmetry": "Bu (⊥ b)", "relative_intensity": 3, "raman_active": false, "kinetic_energy": "O 87%", "motion": "bends SO₃ groups"}, {"frequency_cm-1": 633, "symmetry": "Au (∥ b)", "relative_intensity": 2, "raman_active": false, "kinetic_energy": "O 67%, S 33%", "motion": "bends SO₃ groups"}, {"frequency_cm-1": 637, "symmetry": "Bu (⊥ b)", "relative_intensity": 15, "raman_active": false, "kinetic_energy": "O 66%, S 33%", "motion": "bends SO₃ groups"}, {"frequency_cm-1": 645, "symmetry": "Ag", "relative_intensity": null, "raman_active": true, "kinetic_energy": "O 68%, S 31%", "motion": "bends SO₃ groups"}, {"frequency_cm-1": 646, "symmetry": "Bu (⊥ b)", "relative_intensity": 1, "raman_active": false, "kinetic_energy": "O 70%, S 30%", "motion": "bends SO₃ groups"}, {"frequency_cm-1": 653, "symmetry": "Ag", "relative_intensity": null, "raman_active": true, "kinetic_energy": "O 71%, S 29%", "motion": "bends SO₃ groups"}, {"frequency_cm-1": 655, "symmetry": "Bg", "relative_intensity": null, "raman_active": true, "kinetic_energy": "O 71%, S 29%", "motion": "bends SO₃ groups"}, {"frequency_cm-1": 655, "symmetry": "Au (∥ b)", "relative_intensity": 2, "raman_active": false, "kinetic_energy": "O 70%, S 29%", "motion": "bends SO₃ groups"}, {"frequency_cm-1": 658, "symmetry": "Bg", "relative_intensity": null, "raman_active": true, "kinetic_energy": "O 70%, S 28%", "motion": "bends SO₃ groups"}, {"frequency_cm-1": 847, "symmetry": "Bg", "relative_intensity": null, "raman_active": true, "kinetic_energy": "O 61%, S 38%", "motion": "stretches S–O antisymmetrically"}, {"frequency_cm-1": 851, "symmetry": "Ag", "relative_intensity": null, "raman_active": true, "kinetic_energy": "O 62%, S 38%", "motion": "stretches S–O antisymmetrically"}, {"frequency_cm-1": 854, "symmetry": "Bu (⊥ b)", "relative_intensity": 100, "raman_active": false, "kinetic_energy": "O 61%, S 39%", "motion": "stretches S–O antisymmetrically"}, {"frequency_cm-1": 856, "symmetry": "Au (∥ b)", "relative_intensity": 34, "raman_active": false, "kinetic_energy": "O 61%, S 39%", "motion": "stretches S–O antisymmetrically"}, {"frequency_cm-1": 862, "symmetry": "Ag", "relative_intensity": null, "raman_active": true, "kinetic_energy": "O 61%, S 39%", "motion": "stretches S–O antisymmetrically"}, {"frequency_cm-1": 867, "symmetry": "Bu (⊥ b)", "relative_intensity": 19, "raman_active": false, "kinetic_energy": "O 62%, S 37%", "motion": "stretches S–O antisymmetrically"}, {"frequency_cm-1": 871, "symmetry": "Au (∥ b)", "relative_intensity": 20, "raman_active": false, "kinetic_energy": "O 62%, S 38%", "motion": "stretches S–O antisymmetrically"}, {"frequency_cm-1": 879, "symmetry": "Bu (⊥ b)", "relative_intensity": 9, "raman_active": false, "kinetic_energy": "O 60%, S 40%", "motion": "stretches S–O antisymmetrically"}, {"frequency_cm-1": 880, "symmetry": "Au (∥ b)", "relative_intensity": 10, "raman_active": false, "kinetic_energy": "O 61%, S 39%", "motion": "stretches S–O antisymmetrically"}, {"frequency_cm-1": 883, "symmetry": "Bg", "relative_intensity": null, "raman_active": true, "kinetic_energy": "O 63%, S 37%", "motion": "stretches S–O antisymmetrically"}, {"frequency_cm-1": 883, "symmetry": "Ag", "relative_intensity": null, "raman_active": true, "kinetic_energy": "O 62%, S 38%", "motion": "stretches S–O antisymmetrically"}, {"frequency_cm-1": 919, "symmetry": "Bu (⊥ b)", "relative_intensity": 27, "raman_active": false, "kinetic_energy": "O 71%, S 29%", "motion": "stretches S–O"}, {"frequency_cm-1": 920, "symmetry": "Au (∥ b)", "relative_intensity": 1, "raman_active": false, "kinetic_energy": "O 68%, S 32%", "motion": "stretches S–O"}, {"frequency_cm-1": 923, "symmetry": "Ag", "relative_intensity": null, "raman_active": true, "kinetic_energy": "O 66%, S 33%", "motion": "stretches S–O antisymmetrically"}, {"frequency_cm-1": 930, "symmetry": "Bg", "relative_intensity": null, "raman_active": true, "kinetic_energy": "O 63%, S 37%", "motion": "stretches S–O antisymmetrically"}, {"frequency_cm-1": 936, "symmetry": "Bg", "relative_intensity": null, "raman_active": true, "kinetic_energy": "O 66%, S 33%", "motion": "stretches S–O"}, {"frequency_cm-1": 941, "symmetry": "Ag", "relative_intensity": null, "raman_active": true, "kinetic_energy": "O 75%, S 25%", "motion": "stretches S–O"}, {"frequency_cm-1": 942, "symmetry": "Au (∥ b)", "relative_intensity": 3, "raman_active": false, "kinetic_energy": "O 71%, S 28%", "motion": "stretches S–O"}, {"frequency_cm-1": 942, "symmetry": "Bg", "relative_intensity": null, "raman_active": true, "kinetic_energy": "O 75%, S 25%", "motion": "stretches S–O symmetrically"}, {"frequency_cm-1": 947, "symmetry": "Bu (⊥ b)", "relative_intensity": 3, "raman_active": false, "kinetic_energy": "O 76%, S 24%", "motion": "stretches S–O symmetrically"}, {"frequency_cm-1": 952, "symmetry": "Au (∥ b)", "relative_intensity": 1, "raman_active": false, "kinetic_energy": "O 74%, S 26%", "motion": "stretches S–O"}, {"frequency_cm-1": 964, "symmetry": "Bu (⊥ b)", "relative_intensity": 0, "raman_active": false, "kinetic_energy": "O 69%, S 31%", "motion": "stretches S–O"}, {"frequency_cm-1": 967, "symmetry": "Ag", "relative_intensity": null, "raman_active": true, "kinetic_energy": "O 75%, S 25%", "motion": "stretches S–O symmetrically"}, {"frequency_cm-1": 971, "symmetry": "Bg", "relative_intensity": null, "raman_active": true, "kinetic_energy": "O 73%, S 27%", "motion": "stretches S–O"}]}, "ground_state": {"method": "r²SCAN+U", "program": "dft", "energy_above_hull_meV_per_atom": 93, "magnetic_order": "antiferromagnetic"}, "notes_on_the_results": {"notes": ["The Born charges, as means over directions and each element's atoms, are 2.44 for Mn, 2.44 for S and −1.63 for O. A line's dipole needn't follow from the mean Born charges, since their principal values run from 1.34 to 3.28 for S and from −2.97 to −0.74 for O."]}, "run_times": {"this_property": ["r²SCAN+U finite-difference Γ-point phonons with their ground state (80 atoms, 12 k-points, spin-polarised): 41 min on 16 vCPUs (Intel Xeon).", "r²SCAN+U single point with Berry-phase polarisation, 61 runs (80 atoms, 18 k-points, spin-polarised): 32 s to 2.7 min each on 16 vCPUs, summing to 94 min.", "HSE06 single point (80 atoms, 4 k-points, spin-polarised): 2.5 min on 16 vCPUs (Intel Xeon).", "HSE06 DFPT permittivity and Born charges with their ground state (80 atoms, 4 k-points, further k-points of its own for the field's response, spin-polarised): 30 min on 32 vCPUs (Intel Xeon).", "Together these used 52 vCPU-hours."]}}